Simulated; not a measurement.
{"formula": "K2CdO2", "space_group": "Pbcn", "property": "shifts of the vibrations at Γ with pressure", "method": {"name": "harmonic modes at Γ, from force constants by perturbation theory in r²SCAN, in cells with 2% less and more volume, with the shape and atoms relaxed", "program": "The DFT code, with our own scripts for the modes and their slopes", "known_error": "In our tests on 14 insulators without moments, half of 62 measured slopes, all under 10 cm⁻¹ per GPa, were met within 0.4, and nine in ten within 1.1."}, "notes": ["A Grüneisen parameter is −d ln ν/d ln V, and a slope is that times the frequency over the bulk modulus, both at zero pressure and 0 K.", "Under 50 cm⁻¹ neither a Grüneisen parameter nor a slope counts as a value, since a small error in the forces can change them much.", "In our tests, two codes' Grüneisen parameters differed by up to 0.15 for lines above 170 cm⁻¹, and mostly by up to 0.4 for those from 90 to 150, and none under 90 was compared. For a line near 90 cm⁻¹ that pressure softens fast, they were −5.9 and −4.4.", "Polar modes are taken at their transverse frequencies.", "The remaining notes are on the crystal's structure and ground state.", "The gap of an oxide of Zn, Cd, In or tetravalent Sn in r²SCAN is often half the real one."], "caution": "The crystal's structure or ground state is in some doubt; see the notes after the results.", "structure": {"cell": {"a": 9.974, "b": 6.173, "c": 6.196}, "sites": [["K", "8d", 0.1554, 0.102, 0.1087], ["Cd", "4c", 0, 0.5388, 0.25], ["O", "8d", 0.0992, 0.3003, 0.4794]], "relaxed_in": "r²SCAN", "starting_structure": "a measured one from the Crystallography Open Database"}, "values": {"highest_mode_slope_cm-1_per_GPa": 9.2, "highest_mode_gruneisen_parameter": 0.94, "least_gruneisen_parameter_of_modes_from_50_cm-1": -0.9, "modes": [{"frequency_cm-1": 36, "symmetry": "B3u", "allowed_in": "infrared", "gruneisen_parameter": null, "slope_cm-1_per_GPa": null, "kinetic_energy_and_motion": "Cd 56%, K 29%"}, {"frequency_cm-1": 53, "symmetry": "Au", "allowed_in": "neither Raman nor infrared", "gruneisen_parameter": 0.2, "slope_cm-1_per_GPa": 0.2, "kinetic_energy_and_motion": "Cd 62%, K 25%"}, {"frequency_cm-1": 64, "symmetry": "B1u", "allowed_in": "infrared", "gruneisen_parameter": 0.5, "slope_cm-1_per_GPa": 0.7, "kinetic_energy_and_motion": "K 47%, Cd 44%"}, {"frequency_cm-1": 69, "symmetry": "B3g", "allowed_in": "Raman", "gruneisen_parameter": -0.9, "slope_cm-1_per_GPa": -1.4, "kinetic_energy_and_motion": "Cd 63%, K 25%"}, {"frequency_cm-1": 71, "symmetry": "B1g", "allowed_in": "Raman", "gruneisen_parameter": 0.5, "slope_cm-1_per_GPa": 0.8, "kinetic_energy_and_motion": "Cd 83%"}, {"frequency_cm-1": 73, "symmetry": "Ag", "allowed_in": "Raman", "gruneisen_parameter": 1.7, "slope_cm-1_per_GPa": 2.7, "kinetic_energy_and_motion": "K 99%"}, {"frequency_cm-1": 84, "symmetry": "B2g", "allowed_in": "Raman", "gruneisen_parameter": 1.3, "slope_cm-1_per_GPa": 2.4, "kinetic_energy_and_motion": "K 95%"}, {"frequency_cm-1": 85, "symmetry": "B1u", "allowed_in": "infrared", "gruneisen_parameter": 0.8, "slope_cm-1_per_GPa": 1.4, "kinetic_energy_and_motion": "Cd 58%, K 39%"}, {"frequency_cm-1": 92, "symmetry": "B3g", "allowed_in": "Raman", "gruneisen_parameter": 0.3, "slope_cm-1_per_GPa": 0.7, "kinetic_energy_and_motion": "K 49%, Cd 29%, O 23%"}, {"frequency_cm-1": 94, "symmetry": "Ag", "allowed_in": "Raman", "gruneisen_parameter": 0.9, "slope_cm-1_per_GPa": 1.9, "kinetic_energy_and_motion": "Cd 89%"}, {"frequency_cm-1": 94, "symmetry": "B2g", "allowed_in": "Raman", "gruneisen_parameter": 0.7, "slope_cm-1_per_GPa": 1.4, "kinetic_energy_and_motion": "Cd 88%"}, {"frequency_cm-1": 96, "symmetry": "B3u", "allowed_in": "infrared", "gruneisen_parameter": 1.6, "slope_cm-1_per_GPa": 3.4, "kinetic_energy_and_motion": "K 73%, Cd 22%"}, {"frequency_cm-1": 106, "symmetry": "Au", "allowed_in": "neither Raman nor infrared", "gruneisen_parameter": 0.9, "slope_cm-1_per_GPa": 2.0, "kinetic_energy_and_motion": "K 85%"}, {"frequency_cm-1": 110, "symmetry": "B2u", "allowed_in": "infrared", "gruneisen_parameter": 1.9, "slope_cm-1_per_GPa": 4.6, "kinetic_energy_and_motion": "K 90%"}, {"frequency_cm-1": 111, "symmetry": "B3g", "allowed_in": "Raman", "gruneisen_parameter": 1.5, "slope_cm-1_per_GPa": 3.6, "kinetic_energy_and_motion": "K 91%"}, {"frequency_cm-1": 112, "symmetry": "B1g", "allowed_in": "Raman", "gruneisen_parameter": 1.8, "slope_cm-1_per_GPa": 4.3, "kinetic_energy_and_motion": "K 73%, Cd 22%"}, {"frequency_cm-1": 124, "symmetry": "B1g", "allowed_in": "Raman", "gruneisen_parameter": 0.8, "slope_cm-1_per_GPa": 2.0, "kinetic_energy_and_motion": "K 90%"}, {"frequency_cm-1": 127, "symmetry": "B3u", "allowed_in": "infrared", "gruneisen_parameter": 1.6, "slope_cm-1_per_GPa": 4.4, "kinetic_energy_and_motion": "K 62%, Cd 36%"}, {"frequency_cm-1": 135, "symmetry": "B1u", "allowed_in": "infrared", "gruneisen_parameter": 2.0, "slope_cm-1_per_GPa": 5.7, "kinetic_energy_and_motion": "K 79%, Cd 17%"}, {"frequency_cm-1": 139, "symmetry": "Ag", "allowed_in": "Raman", "gruneisen_parameter": 1.6, "slope_cm-1_per_GPa": 5.0, "kinetic_energy_and_motion": "K 91%"}, {"frequency_cm-1": 140, "symmetry": "B2u", "allowed_in": "infrared", "gruneisen_parameter": 1.4, "slope_cm-1_per_GPa": 4.2, "kinetic_energy_and_motion": "K 73%, Cd 24%"}, {"frequency_cm-1": 141, "symmetry": "Au", "allowed_in": "neither Raman nor infrared", "gruneisen_parameter": 1.0, "slope_cm-1_per_GPa": 2.9, "kinetic_energy_and_motion": "K 85%"}, {"frequency_cm-1": 143, "symmetry": "B2g", "allowed_in": "Raman", "gruneisen_parameter": 2.0, "slope_cm-1_per_GPa": 6.2, "kinetic_energy_and_motion": "K 83%, O 16%"}, {"frequency_cm-1": 148, "symmetry": "B1u", "allowed_in": "infrared", "gruneisen_parameter": 2.0, "slope_cm-1_per_GPa": 6.6, "kinetic_energy_and_motion": "K 91%"}, {"frequency_cm-1": 158, "symmetry": "B3g", "allowed_in": "Raman", "gruneisen_parameter": 0.6, "slope_cm-1_per_GPa": 2.0, "kinetic_energy_and_motion": "K 59%, Cd 33%"}, {"frequency_cm-1": 166, "symmetry": "Ag", "allowed_in": "Raman", "gruneisen_parameter": 0.4, "slope_cm-1_per_GPa": 1.5, "kinetic_energy_and_motion": "K 88%"}, {"frequency_cm-1": 168, "symmetry": "B1g", "allowed_in": "Raman", "gruneisen_parameter": 1.0, "slope_cm-1_per_GPa": 3.6, "kinetic_energy_and_motion": "K 79%"}, {"frequency_cm-1": 168, "symmetry": "B3u", "allowed_in": "infrared", "gruneisen_parameter": 1.7, "slope_cm-1_per_GPa": 6.2, "kinetic_energy_and_motion": "K 88%"}, {"frequency_cm-1": 171, "symmetry": "B2g", "allowed_in": "Raman", "gruneisen_parameter": 1.43, "slope_cm-1_per_GPa": 5.3, "kinetic_energy_and_motion": "K 93%"}, {"frequency_cm-1": 189, "symmetry": "B1g", "allowed_in": "Raman", "gruneisen_parameter": 1.37, "slope_cm-1_per_GPa": 5.6, "kinetic_energy_and_motion": "Cd 62%, K 27%"}, {"frequency_cm-1": 189, "symmetry": "B2u", "allowed_in": "infrared", "gruneisen_parameter": 1.66, "slope_cm-1_per_GPa": 6.8, "kinetic_energy_and_motion": "K 88%"}, {"frequency_cm-1": 189, "symmetry": "Au", "allowed_in": "neither Raman nor infrared", "gruneisen_parameter": 1.61, "slope_cm-1_per_GPa": 6.6, "kinetic_energy_and_motion": "K 80%, Cd 17%"}, {"frequency_cm-1": 194, "symmetry": "B3g", "allowed_in": "Raman", "gruneisen_parameter": 1.55, "slope_cm-1_per_GPa": 6.6, "kinetic_energy_and_motion": "Cd 47%, K 32%, O 21%"}, {"frequency_cm-1": 201, "symmetry": "B3g", "allowed_in": "Raman", "gruneisen_parameter": 2.47, "slope_cm-1_per_GPa": 10.8, "kinetic_energy_and_motion": "O 46%, K 44%"}, {"frequency_cm-1": 209, "symmetry": "B1g", "allowed_in": "Raman", "gruneisen_parameter": 1.82, "slope_cm-1_per_GPa": 8.3, "kinetic_energy_and_motion": "O 77%, K 15%"}, {"frequency_cm-1": 212, "symmetry": "B3u", "allowed_in": "infrared", "gruneisen_parameter": 1.69, "slope_cm-1_per_GPa": 7.8, "kinetic_energy_and_motion": "O 87%"}, {"frequency_cm-1": 213, "symmetry": "Ag", "allowed_in": "Raman", "gruneisen_parameter": 2.23, "slope_cm-1_per_GPa": 10.4, "kinetic_energy_and_motion": "O 87%"}, {"frequency_cm-1": 219, "symmetry": "Au", "allowed_in": "neither Raman nor infrared", "gruneisen_parameter": 2.18, "slope_cm-1_per_GPa": 10.4, "kinetic_energy_and_motion": "O 74%, K 23%"}, {"frequency_cm-1": 227, "symmetry": "B1u", "allowed_in": "infrared", "gruneisen_parameter": 1.82, "slope_cm-1_per_GPa": 9.0, "kinetic_energy_and_motion": "O 92%"}, {"frequency_cm-1": 234, "symmetry": "B2u", "allowed_in": "infrared", "gruneisen_parameter": 1.56, "slope_cm-1_per_GPa": 8.0, "kinetic_energy_and_motion": "O 81%"}, {"frequency_cm-1": 282, "symmetry": "B2g", "allowed_in": "Raman", "gruneisen_parameter": 1.18, "slope_cm-1_per_GPa": 7.2, "kinetic_energy_and_motion": "O 83%, K 16%"}, {"frequency_cm-1": 298, "symmetry": "B3u", "allowed_in": "infrared", "gruneisen_parameter": 1.69, "slope_cm-1_per_GPa": 10.9, "kinetic_energy_and_motion": "O 89%; stretches Cd–O"}, {"frequency_cm-1": 307, "symmetry": "B1g", "allowed_in": "Raman", "gruneisen_parameter": 1.63, "slope_cm-1_per_GPa": 10.9, "kinetic_energy_and_motion": "O 96%; stretches Cd–O"}, {"frequency_cm-1": 321, "symmetry": "B1u", "allowed_in": "infrared", "gruneisen_parameter": 1.48, "slope_cm-1_per_GPa": 10.4, "kinetic_energy_and_motion": "O 86%; stretches Cd–O"}, {"frequency_cm-1": 322, "symmetry": "B3g", "allowed_in": "Raman", "gruneisen_parameter": 1.49, "slope_cm-1_per_GPa": 10.4, "kinetic_energy_and_motion": "O 99%; stretches Cd–O"}, {"frequency_cm-1": 339, "symmetry": "B2u", "allowed_in": "infrared", "gruneisen_parameter": 1.36, "slope_cm-1_per_GPa": 10.0, "kinetic_energy_and_motion": "O 91%; stretches Cd–O"}, {"frequency_cm-1": 340, "symmetry": "Au", "allowed_in": "neither Raman nor infrared", "gruneisen_parameter": 1.28, "slope_cm-1_per_GPa": 9.5, "kinetic_energy_and_motion": "O 90%; stretches Cd–O"}, {"frequency_cm-1": 344, "symmetry": "Ag", "allowed_in": "Raman", "gruneisen_parameter": 1.4, "slope_cm-1_per_GPa": 10.5, "kinetic_energy_and_motion": "O 94%; stretches Cd–O"}, {"frequency_cm-1": 351, "symmetry": "B2g", "allowed_in": "Raman", "gruneisen_parameter": 1.37, "slope_cm-1_per_GPa": 10.5, "kinetic_energy_and_motion": "O 94%; stretches Cd–O"}, {"frequency_cm-1": 374, "symmetry": "B3u", "allowed_in": "infrared", "gruneisen_parameter": 1.35, "slope_cm-1_per_GPa": 11.0, "kinetic_energy_and_motion": "O 87%; stretches Cd–O"}, {"frequency_cm-1": 414, "symmetry": "B1u", "allowed_in": "infrared", "gruneisen_parameter": 1.05, "slope_cm-1_per_GPa": 9.4, "kinetic_energy_and_motion": "O 90%; stretches Cd–O"}, {"frequency_cm-1": 419, "symmetry": "B3g", "allowed_in": "Raman", "gruneisen_parameter": 1.16, "slope_cm-1_per_GPa": 10.6, "kinetic_energy_and_motion": "O 88%; stretches Cd–O"}, {"frequency_cm-1": 421, "symmetry": "B1g", "allowed_in": "Raman", "gruneisen_parameter": 1.14, "slope_cm-1_per_GPa": 10.4, "kinetic_energy_and_motion": "O 89%; stretches Cd–O"}, {"frequency_cm-1": 426, "symmetry": "Au", "allowed_in": "neither Raman nor infrared", "gruneisen_parameter": 0.94, "slope_cm-1_per_GPa": 8.7, "kinetic_energy_and_motion": "O 100%; stretches Cd–O"}, {"frequency_cm-1": 437, "symmetry": "B2u", "allowed_in": "infrared", "gruneisen_parameter": 0.95, "slope_cm-1_per_GPa": 9.0, "kinetic_energy_and_motion": "O 100%; stretches Cd–O"}, {"frequency_cm-1": 440, "symmetry": "Ag", "allowed_in": "Raman", "gruneisen_parameter": 0.92, "slope_cm-1_per_GPa": 8.8, "kinetic_energy_and_motion": "O 100%; stretches Cd–O"}, {"frequency_cm-1": 448, "symmetry": "B2g", "allowed_in": "Raman", "gruneisen_parameter": 0.94, "slope_cm-1_per_GPa": 9.2, "kinetic_energy_and_motion": "O 98%; stretches Cd–O"}], "bulk_modulus_GPa": 46, "percent_change_of_axes_for_1_percent_of_volume": {"a": 0.46, "b": 0.36, "c": 0.19}}, "ground_state": {"method": "r²SCAN", "program": "dft", "energy_above_hull_meV_per_atom": 0, "magnetic_order": "none"}, "notes_on_the_results": {"notes": ["A separate calculation of its harmonic spectrum, by frozen waves, found no imaginary mode at its own wavevectors.", "The remaining notes are on the crystal's structure and ground state.", "Learned potentials relaxed some other structures of this formula and put them higher, and DFT didn't calculate them, so one may still be lower."]}, "run_times": {"this_property": ["r²SCAN relaxation in a fixed cell, 6 runs (20 atoms, 100 k-points): from 13 s (3 steps) to 21 s (4 steps) on 16 vCPUs (AMD EPYC), summing to 1.7 min.", "r²SCAN DFPT Γ-point phonons with their ground state, 3 runs (20 atoms, 36 k-points): 22 to 67 s each on 16 vCPUs, summing to 2.2 min.", "Together these used 62 vCPU-minutes."]}}